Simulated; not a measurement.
{"formula": "MoMn2PtN", "space_group": "P4/mmm", "property": "a calculation that gave no result", "of": {"calculation": "the spins' linear response", "settings": {"transition": "Néel", "functional": "r2SCAN"}}, "method": {"name": "the spins' linear response, for the crystal as relaxed in r²SCAN", "program": "dft"}, "notes": ["The remaining notes are on the crystal's structure and ground state.", "r²SCAN can give a metal moments that are too large, or that the real one lacks, and can choose the wrong order.", "r²SCAN's large moments on Mn made several metals' volumes over 5% too large in our tests."], "caution": "The crystal's structure or ground state is in some doubt; see the notes after the results.", "structure": {"cell": {"a": 3.976, "c": 4.085}, "sites": [["Mo", "1a", 0, 0, 0], ["Mn", "2e", 0, 0.5, 0.5], ["Pt", "1c", 0.5, 0.5, 0], ["N", "1b", 0, 0, 0.5]], "relaxed_in": "r²SCAN", "starting_structure": "a calculated one from the Alexandria database"}, "ground_state": {"method": "r²SCAN", "program": "dft", "energy_above_hull_meV_per_atom": 139, "magnetic_order": "antiferromagnetic", "kind_of_order_is_decided_in_this_method": false}, "notes_on_the_results": {"notes": ["The calculation in r²SCAN gave no ordering temperature. The response couldn't be completed, as happens where a moment dies on the finer mesh or the state is unstable, so there are no values.", "The remaining notes are on the crystal's structure and ground state.", "The magnetic order is undecided, since the lowest states are too close to rank with confidence.", "Against the structure on which the magnetic orders were first compared, the lowest one's relaxation strains the crystal by up to 2.0%."]}, "run_times": {"this_calculation": ["r²SCAN single point (5 atoms, 250 k-points, spin-polarised, light settings): 7 s on 4 vCPUs (AMD EPYC).", "r²SCAN single point with exchange couplings, stopped by an error (5 atoms, 1,372 k-points, spin-polarised): 1.9 min on 16 vCPUs (Intel Xeon).", "Together these used 30 vCPU-minutes."]}}